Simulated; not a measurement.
{"property": "migration barrier of a dopant or an impurity", "host": "Mo", "host_structure": "bcc", "guest": "Ru", "defect": "Ru on a site of Mo, paired with a vacancy of Mo", "definition": "The highest point of the lowest path that was found on which the guest can travel without end in at least one direction, counted from the defect's lowest form (a form is a relaxed local minimum). As for diffusion in equilibrium, the path needn't pass through that form, though a guest that starts there has to get out of it first. Only paths on which the vacancy stays within 4.5 Å of the guest's site count, so the path has any way that the vacancy needs round the guest as well as their exchange. It leaves out the energy to form the vacancy.", "method": "Plane-wave PAW DFT in our DFT code, on the host's r²SCAN lattice, with the supercell fixed and all atoms free. Forms were relaxed from many starts and joined by climbing-image elastic bands, in r²SCAN at 420 eV, in 128 sites with 2×2×2 k-points. In all it took 11 relaxations and 12 bands in r²SCAN. r²SCAN's barrier is from single points on the deciding structures, at 520 eV with 4×4×4 k-points. It has no spin polarisation. There is no zero-point, thermal, spin–orbit or added dispersion term.", "known_errors": "r²SCAN missed 10 measured activation energies of solutes in Cu and Al by 0.23 eV on average (at worst 0.56 too low). No other host was checked. The search can miss a lower form or path. A second one, with other random starts and twice the effort, moved 3 of 97 barriers by over 0.1 eV. VASP, on the same structures, came within 0.02 eV of 18 r²SCAN barriers of closed-shell defects in hosts with a gap, on average, and 0.11 at worst.", "migration_barrier_eV": {"r2SCAN": 1.34}, "r2SCAN_barrier_is_for_travel": "in all three dimensions", "highest_hop_in_which_the_guest_moves": {"top_over_the_lowest_form_eV": {"r2SCAN": 1.23}, "top_over_its_own_lower_end_in_r2SCAN_as_relaxed_eV": 1.22}, "diffusion_by_thermal_vacancies": {"about": "The activation energy is the formation energy, less the binding (positive if they attract), plus the migration barrier, all in r²SCAN.", "r2SCAN_vacancy_formation_eV": 3.07, "r2SCAN_binding_of_the_lowest_pair_eV": 0.42, "r2SCAN_activation_energy_eV": 3.99}, "directions": {"about": "These are r²SCAN's as relaxed, and those by extent count from form A. Directions and planes are in the conventional cell, and stand for their equivalents, which together may span more dimensions than one path does. All but the lowest had a lighter search, and so are upper bounds.", "r2SCAN_barriers_by_extent_of_travel_eV": {"in all three dimensions": 1.3}}, "path": {"about": "Structures and energies here are r²SCAN's as relaxed, before the final single points, and energies count from form A. A letter stands for all of a form's copies by symmetry, and a hop may be taken either way. Up to five of the lowest forms are listed, with those on the path. Other atoms than those named may lie well off their sites.", "forms": {"A": {"r2SCAN_energy_eV": 0.0, "is": "Ru on a site of Mo, with a site of Mo empty 2.7 Å from its own. Nearest to the guest are 7 Mo at 2.69 to 2.74 Å and 6 Mo at 3.12 to 3.13 Å."}, "B": {"r2SCAN_energy_eV": 0.19, "is": "Ru on a site of Mo, with a site of Mo empty 3.1 Å from its own. Nearest to the guest are 8 Mo at 2.69 to 2.78 Å and 5 Mo at 3.12 to 3.18 Å."}, "C": {"r2SCAN_energy_eV": 0.34, "is": "Ru on a site of Mo, with a site of Mo empty 4.5 Å from its own. Nearest to the guest are 8 Mo at 2.74 to 2.76 Å and 6 Mo at 3.11 to 3.12 Å."}}, "hops": [{"hop": 1, "between": ["A", "B"], "largest_moves": "Mo by 2.7 Å", "r2SCAN_energies_along_it_eV": [0.0, 0.42, 1.1, 1.3, 1.27, 1.15, 0.51, 0.19], "is_the_highest": true}, {"hop": 2, "between": ["A", "A"], "largest_moves": "Ru by 2.8 Å", "r2SCAN_energies_along_it_eV": [0.0, 0.38, 1.07, 1.22, 1.13, 0.81, 0.38, 0.0]}], "a_sequence_of_hops_that_repeats": [1, 1, 2], "at_the_highest_saddle": "Nearest to the guest are 8 Mo at 2.64 to 2.81 Å and 5 Mo at 3.08 to 3.14 Å."}, "r2SCAN_as_relaxed_by_sites_in_the_supercell_eV": {"128": 1.3}, "structures": {"about": "The cells are the host's r²SCAN ones. The atoms are those within 4.5 Å of the guest, in Å from it, as r²SCAN relaxed them. The saddle needn't lie beside the lowest form.", "space_group": "Im-3m (229)", "conventional_cell_ang": [[3.151, 0.0, 0.0], [0.0, 3.151, 0.0], [0.0, 0.0, 3.151]], "supercell_ang": [[0.0, 12.605, 0.0], [12.605, 0.0, 0.0], [0.0, 0.0, -12.605]], "lowest_form": ["Ru 0.00 0.00 0.00", "Mo -1.55 -1.56 1.56", "Mo -1.53 1.58 -1.59", "Mo 1.59 1.58 1.53", "Mo 1.59 -1.53 -1.59", "Mo -1.57 1.60 1.57", "Mo -1.57 -1.57 -1.60", "Mo 1.60 -1.57 1.57", "Mo 0.02 3.12 -0.02", "Mo 0.02 0.02 -3.12", "Mo 3.12 0.02 -0.02", "Mo -3.13 0.01 -0.01", "Mo 0.01 0.01 3.13", "Mo 0.01 -3.13 -0.01", "Mo -3.14 0.01 3.14", "Mo -3.14 -3.14 -0.01", "Mo 0.01 -3.14 3.14", "Mo 0.01 3.14 -3.14", "Mo 3.15 3.14 -0.01", "Mo 3.15 0.01 -3.14", "Mo -3.14 3.15 -0.01", "Mo -3.14 0.01 -3.15", "Mo 0.01 3.15 3.14", "Mo 3.15 0.01 3.14", "Mo 0.01 -3.14 -3.15", "Mo 3.15 -3.14 -0.01"], "highest_saddle": ["Ru 0.00 0.00 0.00", "Mo 0.67 2.47 -0.67", "Mo 1.58 -1.48 -1.58", "Mo -1.59 -1.51 -1.58", "Mo 1.58 -1.51 1.59", "Mo -1.59 -1.51 1.59", "Mo -1.54 1.68 1.54", "Mo -1.64 1.64 -1.59", "Mo 1.59 1.64 1.64", "Mo 0.02 0.10 -3.08", "Mo 3.08 0.10 -0.02", "Mo 0.00 -3.09 0.00", "Mo -3.14 0.06 0.00", "Mo 0.00 0.06 3.14", "Mo 0.00 -3.07 -3.14", "Mo 3.14 -3.07 0.00", "Mo -3.15 -3.08 0.00", "Mo 0.00 -3.08 3.15", "Mo 3.14 0.06 -3.14", "Mo -3.14 0.07 3.14", "Mo -3.16 0.06 -3.15", "Mo 3.15 0.06 3.16", "Mo -3.12 3.21 0.00", "Mo 0.00 3.21 3.12"]}, "warnings_in_any_run_including_those_set_aside": {"cutoff_below_recommended": "The cutoff of 420 eV is below the recommended 500 eV."}, "run_times": ["a stretch of the search, which is many r²SCAN relaxations and elastic bands, in our DFT code, 3 runs (127 atoms): 1,003 to 6,813 s each on 32 vCPUs (AMD EPYC).", "r²SCAN single point, at the higher cutoff and on the finer mesh, in our DFT code, 5 runs (127 atoms): 272 to 664 s each on 16 vCPUs (AMD EPYC, Intel Xeon).", "r²SCAN single point, at the higher cutoff and on the finer mesh, in our DFT code, 5 runs (127 atoms): 546 to 632 s each on 32 vCPUs (AMD EPYC).", "r²SCAN relaxation and single point of a cell without the pair, in our DFT code, 3 runs (127 to 128 atoms): 394 to 627 s each on 16 vCPUs (AMD EPYC).", "r²SCAN relaxation and single point of a cell without the pair, in our DFT code, 3 runs (127 to 128 atoms): 544 to 641 s each on 32 vCPUs (AMD EPYC)."]}